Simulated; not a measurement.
{"formula": "Pt2Bi5", "space_group": "C2/c", "property": "Bader charges", "method": {"name": "r²SCAN+rVV10, with Bader's analysis of the density", "program": "our DFT code", "known_error": "In our tests on over 100 crystals, our DFT code's and VASP's mean charges of an element differed by 0.01 e in the median, and by about 0.3 e at most, in perchlorates, where our DFT code's match a calculation with all the electrons."}, "notes": ["Sites are numbered by element in the order of the structure's list, and are given only where an element's atoms differ by 0.05 e or more.", "A Bader charge is not an oxidation state: in a salt it's usually smaller, and in an alloy it also counts how the atoms share the space.", "Our own script averages the atoms' charges, and gives any maximum of the density on a bond between two like atoms of a non-metal or metalloid to those atoms.", "Electrons between the atoms, as in an electride, count as an atom's unless the density has a maximum there.", "The values leave out spin–orbit coupling."], "values": {"mean_charges_e": {"Pt": -0.89, "Bi": 0.36}, "charges_of_unlike_sites_e": {"Bi1": 0.3, "Bi2": 0.31, "Bi3": 0.44}, "mean_basin_volumes_Å3": {"Pt": 24.3, "Bi": 28.0}}, "structure": {"cell": {"a": 16.609, "b": 6.84, "c": 6.7, "beta": 97.2}, "sites": [["Pt", "8f", 0.1474, 0.2473, 0.2878], ["Bi", "4e", 0, 0.0536, 0.25], ["Bi", "8f", 0.0895, 0.4027, 0.9142], ["Bi", "8f", 0.1953, 0.1258, 0.6818]], "relaxed_in": "r²SCAN+rVV10", "starting_structure": "a calculated one from the Alexandria database"}, "ground_state": {"method": "r²SCAN+rVV10", "program": "our DFT code", "energy_above_hull_meV_per_atom": 53, "magnetic_order": "none"}, "run_times": {"this_property": ["Our DFT code, r²SCAN+rVV10 single point with Bader charges (14 atoms, 256 k-points): 26 s on 16 vCPUs (AMD EPYC)."]}}